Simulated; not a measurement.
{"formula": "SrAg3Al", "space_group": "Cmcm", "property": "plasma frequency and Fermi velocity", "method": {"name": "r²SCAN", "program": "The DFT code and BoltzTraP2 26.3.1", "known_error": "In our tests on 28 metals, its plasma frequencies missed the measured ones by 13% in the median and were mostly too high, most of all in the magnets Fe and FeSn, at 1.7 and 2.6 times the measured."}, "notes": ["BoltzTraP2 interpolated the bands from 2934 irreducible k-points. The sums over the Fermi surface are at 300 K, without spin–orbit coupling. The plasma frequency is Drude's, unscreened. All electrons are taken to have one mean free path λ, which isn't calculated. Correlations that make electrons heavier are left out."], "values": {"plasma_frequency_eV": 4.07, "rms_fermi_velocity_1e5_m_per_s": 6.08, "resistivity_times_mean_free_path_1e-16_ohm_m2": 19.6, "lowest_plasma_frequency_eV": 3.2, "highest_plasma_frequency_eV": 4.77, "resistivity_times_mean_free_path_along_best_axis_1e-16_ohm_m2": 14.6, "resistivity_times_mean_free_path_along_worst_axis_1e-16_ohm_m2": 29.5}, "structure": {"cell": {"a": 6.232, "b": 12.754, "c": 5.453}, "sites": [["Sr", "4c", 0, 0.3861, 0.25], ["Ag", "4c", 0, 0.816, 0.25], ["Ag", "8g", 0.2341, 0.1423, 0.25], ["Al", "4a", 0, 0, 0]], "relaxed_in": "r²SCAN", "starting_structure": "a calculated one from the Alexandria database"}, "ground_state": {"method": "r²SCAN", "program": "dft", "energy_above_hull_meV_per_atom": 68, "magnetic_order": "none"}, "notes_on_the_results": {"notes": ["The plasma frequency is 4.77 eV along b, 4.08 along c and 3.20 along a, with a root mean square of 4.07. On their own k-mesh, these sums have 0.37 states per eV and atom at the Fermi level.", "The resistivity times λ is 14.6 × 10⁻¹⁶ Ω m² along b, 19.7 along c and 29.5 along a, with a harmonic mean of 19.6."]}, "run_times": {"this_property": ["r²SCAN single point with band energies, 11 runs (10 atoms, 216 k-points): from 9 s (bands at 68 k-points) to 43 s (bands at 320 k-points) on 16 vCPUs, summing to 4.0 min.", "BoltzTraP2, band interpolation and Boltzmann transport, 5 runs (10 atoms, 5 bands): from 7 s (432 irreducible k-points) to 84 s (2,934 irreducible k-points) on 4 vCPUs (Intel Xeon), summing to 2.0 min.", "Together these used 71 vCPU-minutes."]}}